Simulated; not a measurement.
{"material": "amorphous SiO₂/largely crystalline HfO₂ with an oxide layer of 50% Ce and 50% Gd, at 10.9×10¹⁴ cations/cm²", "family": "thinner and thicker dipole layers between amorphous silica and largely crystalline hafnia", "design": {"dopant": "Ce", "codopant": "Gd", "share": 50, "cations": 12}, "added_cations_1e14_per_cm2": {"Ce": 5.44, "Gd": 5.44}, "method": "Learned potentials made this structure. NEP89 quenched the two films, and PET-MAD relaxed them, and then, with every mass set to 25 u, melted the middle of the stack at 5000 K, held it at 3200 K for 4.5 ps, cooled it to 1400 K in 9 ps and then to 100 K, and relaxed it. r²SCAN in VASP at 420 eV (PAW, Γ point, dipole correction) then relaxed it for up to 12 steps, towards 0.12 eV/Å. Atoms tagged 0 stayed where the potentials put them, and those tagged 2 moved as one body. A threshold shift is the vacuum step of a blank, which is the same stack with a layer of HfO₂, less this stack's. The learned potential is poor for open 4f shells, so it melted Y in place of Gd, and only the DFT relaxation tells the two apart. There Gd is trivalent, with its 4f electrons held in the core, so their levels are left out of the gap. Our DFT code has no PAW file of Eu, Gd or Yb with 4f in the core, so VASP calculated these cells. The undoped ones are our DFT code's. The blank's layer has as many cations as this one. What HSE06 adds to the blank is taken from a blank with eight. No cell was tested for whether bonds still join the silica to the hafnia.", "check_against_measurements": "At this dose the method failed its check. With La, Al and Y, mean shifts from the blank were 0.37 V off, where predicting no shift gives 0.29, though the three came out in the measured order. From the stack with no layer, which wasn't the check's zero, they were 0.20 V off. The measured values were interpolated or scaled from other doses, and the other elements and quantities are unchecked at this one. No measured shift was compared for Ce. Measured with Gd alone, in other stacks: about −0.35 V from a cap of unknown dose, though +0.11 V without the gate's silicon overlayer (Caraveo-Frescas et al., Applied Physics Letters, 2012).", "limits": "There is no silicon channel, gate metal or fixed charge, and the layer was put at the interface by hand. The potentials have no explicit long-range electrostatics. PET-MAD's energies favour large dipoles more than r²SCAN's do, so it probably exaggerates differences between layers. The slab's free faces can set its gap. The melt's height is fixed by an assumed volume for each oxide, which the added thickness mostly repeats.", "note": "This is one small glass. Its step scatters from glass to glass by 0.6 to 1.2 V, depending on the layer, so only the mean of many is a prediction. A state's shares are of its weight inside VASP's PAW spheres, and another division would give other shares.", "zero_of_the_shifts": "The blank only adds HfO₂ to HfO₂, which should shift nothing, yet its vacuum step lies 0.41 ± 0.05 V from that of the stack with no layer, for an unknown cause. So the zero of these shifts is unsure by about that much, and those from the blank were mostly more negative than the measured ones.", "threshold_shift_of_all_cells_V": {"mean": -0.702, "standard_error": 0.07, "cells": 125, "mean_from_the_stack_with_no_layer": -0.285}, "r2SCAN": {"vacuum_step_hafnia_less_silica_eV": -1.21, "slab_gap_eV": 1.233, "highest_filled_state_shares": {"Si": 0.0, "O": 0.95, "Hf": 0.05, "Ce": 0.0, "Gd": 0.0}, "lowest_empty_state_shares": {"Si": 0.0, "O": 0.02, "Hf": 0.0, "Ce": 0.98, "Gd": 0.0}, "threshold_shift_V": -0.761, "largest_force_left_eV_per_angstrom": 0.119, "dopants": {"Ce": {"effective_coordination_number": 4.89, "oxygen_bond_angstrom": 2.22, "share_of_its_oxygens_on_Si": 0.41, "share_of_its_oxygens_on_Hf": 0.52}, "Gd": {"effective_coordination_number": 5.79, "oxygen_bond_angstrom": 2.317, "share_of_its_oxygens_on_Si": 0.31, "share_of_its_oxygens_on_Hf": 0.72}}, "Si_O_Si_bridges": 40, "oxygens_on_one_Si": 17, "O_O_bonds": 0}, "structure_from_the_learned_potentials": {"cell_angstrom": [10.5, 10.5, 30.0], "elements": "Si O Si O O Si Si O Si O O O O Si O Si O O O O Si O Si O O Si Si Si O O O O Si O O Si O O O Si O O O Si O Si O O O O O O O Si Si O O O O O O O Si Si Si O Si O O Si O O O Hf O O O Hf Hf O Hf O O O O O O O O O O Hf O O O Hf O O O Hf O O O O O Hf O O O Hf O Hf O Hf Hf O Hf O O O O O Hf Hf O Hf Hf O O O Hf O Hf Hf O O Hf O O O Hf O Hf Hf O Ce O Ce Gd O Ce O O O O Ce Gd Gd O O O O O O Ce O O Gd O O O Gd O Ce O O Gd", "tags": "000011000110111111111010000111101010110101001101010011001110000000001100122111212212122122211111112122112221221221221211122211112212211221222111111111111111111111111111111111111", "positions_angstrom": [[4.75, 7.036, 8.406], [2.42, 5.132, 5.661], [0.911, 1.338, 5.926], [9.968, 1.146, 5.156], [7.078, 1.125, 9.466], [7.384, 5.699, 9.106], [4.015, 5.354, 6.038], [6.361, 6.863, 8.616], [9.177, 10.267, 5.59], [10.168, 8.217, 9.431], [5.365, 1.0, 12.005], [8.077, 5.046, 7.759], [2.939, 1.683, 11.26], [4.278, 0.819, 10.863], [6.67, 4.649, 10.11], [8.938, 8.033, 10.414], [2.633, 4.194, 10.3], [6.242, 0.847, 15.876], [4.558, 0.991, 9.275], [2.125, 8.71, 9.265], [1.502, 4.624, 9.199], [4.184, 5.686, 7.647], [3.069, 8.371, 10.538], [8.884, 2.545, 7.871], [4.571, 6.675, 5.25], [6.017, 2.934, 6.013], [1.333, 4.062, 6.254], [4.713, 0.304, 16.078], [9.418, 8.165, 11.994], [7.424, 6.734, 13.018], [3.709, 9.787, 11.015], [9.097, 10.41, 7.23], [10.449, 4.252, 11.546], [2.568, 8.235, 5.269], [3.658, 3.717, 12.794], [8.727, 3.839, 6.898], [8.279, 0.86, 11.892], [7.915, 9.267, 10.227], [7.56, 3.459, 5.809], [8.388, 8.019, 13.246], [10.188, 4.301, 6.261], [4.505, 8.872, 13.462], [1.618, 2.688, 5.42], [0.97, 7.788, 8.622], [1.376, 6.222, 8.859], [8.198, 0.391, 10.39], [4.386, 8.223, 7.346], [9.036, 4.04, 12.284], [6.209, 0.022, 7.265], [9.635, 0.738, 9.655], [0.701, 8.116, 7.087], [10.209, 9.089, 5.069], [0.083, 4.156, 9.905], [2.63, 3.247, 11.667], [6.171, 10.5, 5.635], [0.667, 1.459, 7.525], [8.384, 6.544, 10.102], [4.343, 1.171, 17.44], [4.156, 7.327, 9.899], [5.818, 1.536, 5.174], [7.659, 10.104, 5.059], [1.819, 3.884, 7.776], [4.148, 8.184, 5.724], [5.887, 1.155, 8.375], [1.2, 8.951, 5.783], [4.926, 4.071, 5.621], [9.696, 1.158, 8.115], [5.078, 9.391, 5.134], [0.504, 5.736, 11.926], [8.964, 6.502, 15.692], [1.77, 10.483, 5.795], [5.759, 2.565, 7.584], [4.418, 4.307, 20.941], [4.361, 2.457, 24.516], [0.361, 9.461, 22.928], [0.628, 4.782, 18.769], [4.816, 5.759, 18.832], [6.42, 2.276, 17.45], [7.027, 7.707, 23.414], [1.794, 0.587, 21.319], [4.364, 5.956, 24.515], [3.218, 0.708, 24.938], [6.772, 0.773, 21.36], [5.66, 7.705, 24.886], [2.177, 6.676, 17.589], [0.363, 5.959, 22.928], [5.611, 9.46, 22.93], [6.133, 8.839, 18.584], [0.408, 4.207, 24.883], [8.137, 2.457, 23.125], [8.139, 5.957, 23.123], [6.02, 9.382, 20.568], [6.881, 7.682, 21.318], [1.651, 8.628, 14.719], [2.577, 3.7, 17.12], [5.834, 5.911, 20.672], [9.559, 9.568, 17.368], [3.01, 2.454, 19.643], [8.467, 4.207, 24.936], [8.186, 1.412, 20.047], [5.608, 2.458, 22.929], [3.219, 7.708, 24.937], [7.608, 3.932, 18.008], [4.347, 8.056, 20.405], [0.358, 2.456, 22.925], [9.613, 2.456, 24.512], [3.217, 4.208, 24.941], [4.535, 9.204, 16.208], [5.659, 4.206, 24.885], [9.615, 9.456, 24.516], [8.041, 9.728, 19.816], [9.612, 5.956, 24.513], [0.411, 0.708, 24.885], [2.379, 1.82, 17.732], [1.776, 4.207, 23.412], [2.889, 9.458, 23.126], [0.716, 2.228, 20.677], [5.611, 5.957, 22.928], [8.21, 1.368, 18.02], [9.34, 3.027, 20.36], [2.45, 9.34, 18.634], [8.469, 0.709, 24.94], [4.363, 9.457, 24.515], [7.026, 0.707, 23.414], [7.173, 4.583, 21.134], [2.8, 9.414, 20.573], [8.13, 8.307, 18.236], [9.772, 0.63, 20.988], [2.886, 2.458, 23.127], [2.89, 5.956, 23.126], [4.759, 2.264, 20.865], [5.659, 0.709, 24.887], [1.776, 0.706, 23.411], [6.51, 5.458, 17.228], [2.218, 5.514, 15.011], [8.138, 9.458, 23.132], [1.778, 7.707, 23.412], [1.508, 8.028, 21.251], [8.469, 7.704, 24.94], [0.41, 7.708, 24.884], [7.025, 4.207, 23.412], [10.432, 3.209, 16.394], [9.882, 1.218, 16.798], [0.984, 5.072, 16.693], [1.315, 0.53, 16.502], [2.901, 9.975, 13.452], [7.382, 9.175, 13.722], [6.624, 4.677, 12.275], [6.979, 0.901, 13.556], [6.086, 2.214, 19.426], [5.739, 7.579, 14.603], [5.522, 3.766, 16.49], [1.061, 3.216, 12.202], [4.945, 6.423, 16.245], [10.217, 5.462, 14.971], [9.835, 8.934, 21.028], [4.027, 4.356, 14.9], [9.063, 3.541, 14.542], [8.864, 1.435, 15.104], [9.369, 7.66, 14.519], [6.899, 3.219, 13.692], [7.559, 7.402, 16.413], [7.28, 6.372, 18.926], [4.39, 0.23, 20.685], [1.158, 6.8, 13.56], [5.151, 5.746, 13.652], [9.933, 6.724, 17.021], [4.152, 7.791, 17.967], [0.61, 1.675, 18.716], [3.814, 0.881, 14.842], [1.561, 4.04, 21.241], [8.966, 5.016, 19.564], [9.48, 7.48, 19.614], [2.661, 4.863, 19.535], [7.878, 5.224, 15.582], [2.328, 7.968, 11.93], [1.028, 8.692, 16.974]]}, "structure_after_r2SCAN": {"cell_angstrom": [10.5, 10.5, 30.0], "elements": "Si O Si O O Si Si O Si O O O O Si O Si O O O O Si O Si O O Si Si Si O O O O Si O O Si O O O Si O O O Si O Si O O O O O O O Si Si O O O O O O O Si Si Si O Si O O Si O O O Hf O O O Hf Hf O Hf O O O O O O O O O O Hf O O O Hf O O O Hf O O O O O Hf O O O Hf O Hf O Hf Hf O Hf O O O O O Hf Hf O Hf Hf O O O Hf O Hf Hf O O Hf O O O Hf O Hf Hf O Ce O Ce Gd O Ce O O O O Ce Gd Gd O O O O O O Ce O O Gd O O O Gd O Ce O O Gd", "tags": "000011000110111111111010000111101010110101001101010011001110000000001100122111212212122122211111112122112221221221221211122211112212211221222111111111111111111111111111111111111", "positions_angstrom": [[4.75, 7.036, 8.406], [2.42, 5.132, 5.661], [0.911, 1.338, 5.926], [9.968, 1.146, 5.156], [7.063, 1.137, 9.48], [7.37, 5.69, 9.07], [4.015, 5.354, 6.038], [6.361, 6.863, 8.616], [9.177, 10.267, 5.59], [10.156, 8.239, 9.393], [5.245, 1.114, 11.876], [8.077, 5.046, 7.759], [2.767, 1.649, 11.083], [4.142, 0.816, 10.778], [6.612, 4.618, 10.016], [8.915, 8.012, 10.345], [2.486, 4.204, 10.334], [6.252, 0.431, 15.798], [4.518, 0.924, 9.21], [2.128, 8.694, 9.272], [1.437, 4.627, 9.155], [4.184, 5.686, 7.647], [3.075, 8.335, 10.527], [8.884, 2.545, 7.871], [4.571, 6.675, 5.25], [6.017, 2.934, 6.013], [1.333, 4.062, 6.254], [4.703, -0.033, 15.967], [9.411, 8.101, 11.909], [7.475, 6.479, 12.923], [3.633, 9.772, 11.043], [9.097, 10.41, 7.23], [10.234, 4.171, 11.312], [2.568, 8.235, 5.269], [3.28, 3.575, 12.838], [8.727, 3.839, 6.898], [8.235, 0.776, 11.901], [7.884, 9.248, 10.177], [7.56, 3.459, 5.809], [8.461, 7.754, 13.164], [10.188, 4.301, 6.261], [4.718, 8.874, 13.288], [1.618, 2.688, 5.42], [0.97, 7.788, 8.622], [1.353, 6.224, 8.862], [8.184, 0.366, 10.372], [4.386, 8.223, 7.346], [8.813, 3.864, 11.981], [6.209, 0.022, 7.265], [9.623, 0.74, 9.662], [0.701, 8.116, 7.087], [10.209, 9.089, 5.069], [-0.03, 4.101, 9.7], [2.391, 3.144, 11.601], [6.171, 10.5, 5.635], [0.667, 1.459, 7.525], [8.386, 6.515, 10.046], [4.289, 0.76, 17.327], [4.174, 7.315, 9.903], [5.818, 1.536, 5.174], [7.659, 10.104, 5.059], [1.819, 3.884, 7.776], [4.148, 8.184, 5.724], [5.887, 1.155, 8.375], [1.2, 8.951, 5.783], [4.926, 4.071, 5.621], [9.696, 1.158, 8.115], [5.078, 9.391, 5.134], [0.254, 5.649, 11.738], [9.039, 6.052, 15.419], [1.77, 10.483, 5.795], [5.759, 2.565, 7.584], [4.45, 3.922, 20.632], [4.404, 2.039, 24.178], [0.404, 9.043, 22.589], [0.649, 4.221, 18.46], [4.925, 5.357, 18.547], [6.518, 1.925, 17.27], [7.07, 7.289, 23.075], [1.861, 0.19, 20.996], [4.407, 5.538, 24.176], [3.261, 0.29, 24.599], [6.869, 0.314, 21.061], [5.703, 7.287, 24.547], [2.248, 6.146, 17.597], [0.406, 5.541, 22.589], [5.655, 9.042, 22.591], [6.183, 8.478, 18.276], [0.451, 3.789, 24.544], [8.18, 2.039, 22.786], [8.183, 5.539, 22.784], [6.089, 8.991, 20.291], [6.935, 7.269, 20.995], [1.758, 8.227, 14.586], [2.636, 3.308, 16.733], [5.884, 5.507, 20.385], [9.581, 9.158, 17.081], [2.96, 2.097, 19.341], [8.511, 3.789, 24.597], [8.258, 1.016, 19.804], [5.652, 2.04, 22.59], [3.263, 7.29, 24.598], [7.701, 3.558, 17.776], [4.418, 7.658, 20.122], [0.401, 2.038, 22.586], [9.656, 2.038, 24.174], [3.26, 3.79, 24.602], [4.412, 8.872, 15.94], [5.702, 3.788, 24.546], [9.659, 9.038, 24.177], [8.1, 9.314, 19.528], [9.655, 5.538, 24.174], [0.454, 0.29, 24.546], [2.361, 1.459, 17.408], [1.819, 3.789, 23.073], [2.933, 9.04, 22.787], [0.788, 1.848, 20.346], [5.655, 5.539, 22.59], [8.28, 0.988, 17.794], [9.407, 2.617, 20.094], [2.461, 8.927, 18.424], [8.513, 0.291, 24.601], [4.406, 9.039, 24.176], [7.069, 0.289, 23.076], [7.21, 4.174, 20.831], [2.886, 9.02, 20.338], [8.142, 7.916, 17.956], [9.872, 0.226, 20.638], [2.93, 2.04, 22.788], [2.933, 5.538, 22.787], [4.702, 1.896, 20.559], [5.703, 0.291, 24.548], [1.819, 0.288, 23.072], [6.601, 5.069, 16.975], [2.242, 5.376, 14.977], [8.181, 9.04, 22.793], [1.821, 7.289, 23.073], [1.577, 7.608, 20.937], [8.512, 7.286, 24.601], [0.453, 7.29, 24.545], [7.068, 3.789, 23.073], [10.531, 2.741, 16.075], [9.9, 0.763, 16.546], [0.956, 4.567, 16.439], [1.353, 0.107, 16.186], [2.893, 9.696, 13.491], [7.464, 8.886, 13.714], [6.579, 4.385, 12.14], [6.759, 0.577, 13.45], [6.113, 1.849, 19.2], [5.769, 7.324, 14.355], [5.578, 3.39, 16.335], [0.784, 3.108, 12.036], [5.046, 6.06, 15.986], [10.272, 5.008, 14.655], [9.921, 8.546, 20.691], [4.039, 4.11, 14.848], [9.105, 3.069, 14.189], [8.801, 1.032, 14.929], [9.514, 7.28, 14.338], [6.836, 2.917, 13.587], [7.655, 6.982, 16.126], [7.356, 6.022, 18.634], [4.466, -0.16, 20.385], [1.228, 6.42, 13.395], [5.101, 5.531, 13.382], [10.031, 6.218, 16.745], [4.212, 7.406, 17.742], [0.621, 1.241, 18.394], [3.882, 0.682, 14.727], [1.585, 3.664, 20.947], [9.042, 4.637, 19.334], [9.607, 7.128, 19.231], [2.674, 4.556, 19.252], [7.958, 4.779, 15.334], [2.373, 7.822, 11.902], [1.054, 8.233, 16.806]]}, "run_times": ["melt and quench of 2 cells with the learned potential PET-MAD, 64 runs (177 atoms): 2,506 to 5,642 s each on 4 vCPUs (AMD EPYC, Intel Xeon).", "r²SCAN relaxation in VASP, 128 runs (177 atoms): 2,319 to 20,330 s each on 16 vCPUs (AMD EPYC, Intel Xeon).", "HSE06 single point in VASP, 4 runs (177 atoms): 1,984 to 5,320 s each on 16 vCPUs (AMD EPYC)."]}